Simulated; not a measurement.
{"material": "Ga on InAlAs₂(110)", "family": "semiconductors under one contact", "design": {"semiconductor": "InAlAs2", "face": "(110)", "contact": "Ga"}, "name": "Ga on InAlAs₂(110)", "semiconductor": "InAlAs2", "semiconductor_face": "(110)", "contact": "Ga", "contact_structure": "α-gallium", "contact_space_group": "Cmce", "spin": "none, so any magnetic order is left out", "terminating_element": null, "segregated_element": null, "method": "Periodic cells of alternating semiconductor and contact, each with two interfaces and its own orientation of the contact, which takes the strain. The learned potential PET-MAD chose each cell's endings and arrangement. Our DFT code then relaxed all but the semiconductor's middle in r²SCAN (PAW, 480 eV). A barrier joins r²SCAN's Fermi level to the bulk's HSE06 band edges through the electrostatic potential in that middle, with spin–orbit coupling in the valence edge. It and the interface energy are means of the cell's two interfaces. The interface energy is against the bulk semiconductor and the strained contact, whose strain energy is the learned potential's, at the chemical potentials given, which are in the middle of any range that is left free, and against the pure element for any added atoms. That with no reservoir has each cell at the potentials that favour it least, of those that the two crystals allow with the difference between the two mixed elements held as given. A relaxation has settled once its forces are under 0.12 eV/Å and the next step promises under 0.03 eV, or once they are under 0.35 eV/Å and two steps have gained under 0.03 eV.", "check_against_measurements": {"summary": "The calculated electron barriers were compared with 84 published values, for cleanly laid metals and a few silicides on 16 semiconductors, and their difference between two semiconductors under one contact was 0.42 eV off (root mean square), or 0.38 eV without two partly finished cases. Diamond, SiC, GaN and ZnO were then set aside, as their barriers had been 0.6 to 1.2 eV off in separate checks of changing the contact, and on the other eleven it was 0.30 eV off, against 0.58 eV for predicting none, with barriers that were 0.16 eV too low on average, and nearly 0.4 eV on ZnS, ZnTe and CdTe. The difference between two contacts on one III–V crystal was worse than predicting none, and so was that between two nitrides or other such compounds on Si or Ge. On Ge, counting a later comparison, six of the seven contacts that were calculated under 0.35 eV measure 0.49 to 0.60. The ordered alloys, InAs, GaSb, AlSb, AlP, BP, BAs, BeTe, CdSe, the polar faces of CdS, compound contacts on any of these but Si and Ge, hole barriers, interface energies and the effect of changing the face are unchecked.", "properties": {"electron barrier": {"bar": "missed, with an error in a change of 0.42 eV, against a bar of 0.40 and 1.50 for predicting no change, once two partly finished cases are counted", "least_change_taken_as_resolved": "0.45 eV"}}, "failed": {"a barrier's change between two contacts on one III–V crystal": "an error in a change of 0.22 eV, against a bar of 0.40 and 0.17 for predicting no change", "a barrier's change between two nitrides or other such compounds on Si or Ge": "an error in a change of 0.36 eV, against a bar of 0.40 and 0.26 for predicting no change"}}, "notes": ["arsenic's chemical potential is against its layers as r²SCAN relaxed them, which lie much further apart than in grey arsenic", "every interface is clean and at 0 K; the search lets the outer 3 to 4 Å of each crystal mix, which for a reactive metal can take up most or all of the contact, as that may be only 11 Å thick", "the search is short and can miss the lowest arrangement, and the barriers have no image lowering or band bending", "the k-mesh is shifted to leave out the zone's centre, so states at a band's very edge aren't sampled; a negative barrier means that the Fermi level lies in the band, and its size is rough", "VASP supplied the band edges' small steps from the k-mesh to the true extrema, and the spin–orbit shift", "the two mixed elements' chemical potentials differ as the energies of formation of InAs and AlAs do, or as nearly as the contact allows", "InAlAs₂ is an ordered crystal, which stands for the alloy with equal parts"], "caution": "Some of these results are doubtful; see the notes after them.", "electron_barrier_eV": 0.7, "hole_barrier_eV": 0.66, "hse06_band_gap_eV": 1.36, "interface_energy_J_per_m2": 0.52, "interface_energy_with_no_reservoir_J_per_m2": 0.64, "values_are": "means over the cells", "cells_without_a_result": 0, "barrier_standard_error_eV": 0.07, "barrier_standard_error_is": "from the 0.14 eV by which such a contact's cells usually scatter", "chemical_potentials_against_the_elements_eV": {"In": -0.37, "Al": -0.85, "As": -0.37, "Ga": 0.0}, "cells": [{"contact_face": "(131)", "contact_strains_percent": [1.3, -6.3], "area_angstrom2": 73.6, "formula": "Al15As37Ga56In17", "electron_barrier_eV": 0.71, "hole_barrier_eV": 0.65, "interface_energy_J_per_m2": 0.46, "k_mesh": [4, 4, 1], "largest_force_eV_per_angstrom": 0.062, "relaxation_settled": true, "thickest_mixed_layer_angstrom": 3.5, "contact_atoms": 56, "contact_atoms_over_3.6_angstrom_from_the_semiconductors": 37, "structure_from_the_learned_potential": {"lattice_angstrom": [[4.156, 5.901, 0.0], [-8.311, 5.901, 0.0], [2.852, 2.335, 39.396]], "species": ["Ga", "Ga", "Ga", "Ga", "Ga", "Ga", "Ga", "As", "Ga", "Ga", "Ga", "Ga", "Ga", "Ga", "Ga", "Ga", "As", "As", "Ga", "As", "As", "As", "As", "In", "In", "In", "Al", "Al", "Al", "As", "As", "As", "As", "As", "As", "In", "In", "In", "Al", "As", "Al", "As", "Al", "As", "As", "As", "As", "In", "In", "In", "Al", "As", "Al", "As", "Al", "As", "As", "As", "As", "In", "In", "In", "Al", "As", "Al", "As", "Al", "As", "As", "As", "As", "In", "In", "In", "Al", "Al", "Al", "As", "As", "As", "As", "As", "Ga", "As", "In", "In", "Ga", "Ga", "Ga", "Ga", "Ga", "Ga", "Ga", "Ga", "Ga", "Ga", "Ga", "Ga", "Ga", "Ga", "Ga", "Ga", "Ga", "Ga", "Ga", "Ga", "Ga", "Ga", "Ga", "Ga", "Ga", "Ga", "Ga", "Ga", "Ga", "Ga", "Ga", "Ga", "Ga", "Ga", "Ga", "Ga", "Ga", "Ga", "Ga"], "cartesian_positions_angstrom": [[0.563, 6.426, -17.062], [-5.997, 7.234, -16.02], [-5.294, 4.776, -15.775], [2.15, 6.323, -14.972], [-0.115, 8.087, -15.137], [-1.256, 4.932, -14.586], [-0.09, 2.392, -15.157], [-4.122, 8.743, -14.852], [-2.19, 7.459, -13.957], [-3.888, 4.609, -13.692], [-4.848, 10.618, -13.46], [0.831, 4.693, -13.285], [-6.314, 8.347, -13.56], [-2.206, 2.618, -13.577], [-4.119, 5.735, -11.453], [-4.21, 11.772, -11.389], [-2.055, 7.151, -11.521], [-6.22, 7.1, -11.497], [0.077, 5.902, -11.27], [2.104, 7.39, -11.401], [-4.181, 10.422, -9.342], [-4.179, 4.537, -9.32], [0.067, 4.553, -9.243], [-2.092, 8.841, -9.446], [-6.227, 8.782, -9.42], [-2.054, 3.043, -9.302], [-4.156, 11.789, -7.266], [-4.163, 5.911, -7.259], [0.012, 5.94, -7.221], [-2.085, 7.262, -7.32], [-6.24, 7.241, -7.291], [2.097, 7.263, -7.284], [-4.156, 4.554, -5.194], [-4.156, 10.455, -5.194], [0.0, 4.554, -5.194], [-2.078, 8.852, -5.194], [2.078, 2.951, -5.194], [-2.078, 2.951, -5.194], [-4.156, 5.901, -3.117], [-2.078, 7.249, -3.117], [4.156, 5.901, -3.117], [-6.233, 7.249, -3.117], [0.0, 5.901, -3.117], [2.078, 7.249, -3.117], [-4.156, 4.554, -1.039], [-4.156, 10.455, -1.039], [0.0, 4.554, -1.039], [-2.078, 8.852, -1.039], [2.078, 2.951, -1.039], [-2.078, 2.951, -1.039], [-4.156, 5.901, 1.039], [-2.078, 7.249, 1.039], [4.156, 5.901, 1.039], [-6.233, 7.249, 1.039], [0.0, 5.901, 1.039], [2.078, 7.249, 1.039], [-4.156, 4.554, 3.117], [-4.156, 10.455, 3.117], [0.0, 4.554, 3.117], [-2.078, 8.852, 3.117], [-6.233, 8.852, 3.117], [-2.078, 2.951, 3.117], [-4.156, 5.901, 5.194], [-2.078, 7.249, 5.194], [4.156, 5.901, 5.194], [-6.233, 7.249, 5.194], [0.0, 5.901, 5.194], [2.078, 7.249, 5.194], [-4.159, 4.563, 7.261], [-4.14, 10.441, 7.245], [-0.015, 4.539, 7.281], [-6.241, 8.857, 7.277], [-2.097, 2.934, 7.298], [-2.058, 8.837, 7.283], [-4.166, 5.951, 9.298], [-4.152, 11.808, 9.288], [-0.003, 5.826, 9.395], [-6.245, 7.308, 9.41], [2.056, 7.196, 9.376], [-2.049, 7.218, 9.369], [-4.11, 4.535, 11.286], [-4.256, 10.336, 11.257], [-6.216, 8.813, 11.37], [0.069, 4.323, 11.433], [-2.081, 8.858, 11.432], [-2.092, 2.807, 11.523], [-4.07, 5.875, 13.346], [-4.001, 11.668, 13.342], [-6.099, 7.411, 13.375], [0.018, 5.304, 13.707], [1.075, 7.63, 13.714], [-1.751, 7.506, 13.706], [2.14, 3.052, 15.399], [-2.218, 5.369, 15.134], [-4.356, 3.615, 14.92], [2.381, 5.728, 14.913], [-3.573, 9.324, 14.67], [-6.148, 5.529, 15.183], [-0.305, 3.821, 15.994], [-2.045, 7.931, 16.342], [-2.27, 2.191, 16.17], [-4.325, 8.79, 17.23], [0.273, 4.796, 18.211], [-0.245, 9.556, 17.494], [-2.622, 5.624, 17.698], [2.788, 5.385, 17.466], [1.058, 7.343, 18.46], [-5.301, 6.362, 17.617], [0.503, 1.248, 16.62], [-1.113, 6.635, 19.672], [-7.179, 6.739, 19.316], [2.88, 7.301, 20.169], [-3.634, 7.53, 19.534], [-1.483, 9.237, 19.647], [0.75, 3.273, 20.121], [-2.034, 4.0, 19.826], [-4.033, 10.221, 19.429], [-3.999, 4.151, 21.465], [2.938, 4.259, 21.564], [-0.745, 5.675, 21.978], [-2.341, 11.133, 21.476], [-4.172, 6.674, 21.864], [1.796, 6.457, 22.332], [-0.156, 8.148, 23.042], [1.856, 1.961, 22.18]]}, "structure_relaxed_in_r2scan": {"lattice_angstrom": [[4.156, 5.901, 0.0], [-8.311, 5.901, 0.0], [2.88, 2.396, 39.46]], "species": ["Ga", "Ga", "Ga", "Ga", "Ga", "Ga", "Ga", "As", "Ga", "Ga", "Ga", "Ga", "Ga", "Ga", "Ga", "Ga", "As", "As", "Ga", "As", "As", "As", "As", "In", "In", "In", "Al", "Al", "Al", "As", "As", "As", "As", "As", "As", "In", "In", "In", "Al", "As", "Al", "As", "Al", "As", "As", "As", "As", "In", "In", "In", "Al", "As", "Al", "As", "Al", "As", "As", "As", "As", "In", "In", "In", "Al", "As", "Al", "As", "Al", "As", "As", "As", "As", "In", "In", "In", "Al", "Al", "Al", "As", "As", "As", "As", "As", "Ga", "As", "In", "In", "Ga", "Ga", "Ga", "Ga", "Ga", "Ga", "Ga", "Ga", "Ga", "Ga", "Ga", "Ga", "Ga", "Ga", "Ga", "Ga", "Ga", "Ga", "Ga", "Ga", "Ga", "Ga", "Ga", "Ga", "Ga", "Ga", "Ga", "Ga", "Ga", "Ga", "Ga", "Ga", "Ga", "Ga", "Ga", "Ga", "Ga", "Ga", "Ga"], "cartesian_positions_angstrom": [[0.466, 6.422, -17.018], [-6.006, 7.248, -15.992], [-5.287, 4.801, -15.8], [2.114, 6.317, -14.998], [-0.112, 8.057, -15.108], [-1.281, 4.94, -14.648], [-0.109, 2.424, -15.133], [-4.155, 8.723, -14.844], [-2.203, 7.455, -13.951], [-3.884, 4.593, -13.7], [-4.867, 10.622, -13.453], [0.803, 4.68, -13.327], [-6.343, 8.344, -13.52], [-2.221, 2.607, -13.579], [-4.083, 5.725, -11.457], [-4.211, 11.779, -11.388], [-2.035, 7.166, -11.516], [-6.206, 7.083, -11.471], [0.108, 5.891, -11.303], [2.115, 7.413, -11.39], [-4.173, 10.422, -9.334], [-4.166, 4.54, -9.301], [0.078, 4.562, -9.246], [-2.078, 8.849, -9.451], [-6.224, 8.789, -9.424], [-2.039, 3.053, -9.296], [-4.15, 11.792, -7.269], [-4.157, 5.918, -7.259], [0.022, 5.94, -7.23], [-2.074, 7.27, -7.322], [-6.235, 7.25, -7.29], [2.105, 7.27, -7.279], [-4.156, 4.554, -5.194], [-4.156, 10.455, -5.194], [0.0, 4.554, -5.194], [-2.078, 8.852, -5.194], [2.078, 2.951, -5.194], [-2.078, 2.951, -5.194], [-4.156, 5.901, -3.117], [-2.078, 7.249, -3.117], [4.156, 5.901, -3.117], [-6.233, 7.249, -3.117], [0.0, 5.901, -3.117], [2.078, 7.249, -3.117], [-4.156, 4.554, -1.039], [-4.156, 10.455, -1.039], [0.0, 4.554, -1.039], [-2.078, 8.852, -1.039], [2.078, 2.951, -1.039], [-2.078, 2.951, -1.039], [-4.156, 5.901, 1.039], [-2.078, 7.249, 1.039], [4.156, 5.901, 1.039], [-6.233, 7.249, 1.039], [0.0, 5.901, 1.039], [2.078, 7.249, 1.039], [-4.156, 4.554, 3.117], [-4.156, 10.455, 3.117], [0.0, 4.554, 3.117], [-2.078, 8.852, 3.117], [-6.233, 8.852, 3.117], [-2.078, 2.951, 3.117], [-4.156, 5.901, 5.194], [-2.078, 7.249, 5.194], [4.156, 5.901, 5.194], [-6.233, 7.249, 5.194], [0.0, 5.901, 5.194], [2.078, 7.249, 5.194], [-4.151, 4.55, 7.256], [-4.139, 10.426, 7.229], [-0.007, 4.534, 7.283], [-6.24, 8.846, 7.276], [-2.087, 2.921, 7.311], [-2.053, 8.83, 7.286], [-4.161, 5.926, 9.303], [-4.148, 11.784, 9.276], [0.021, 5.818, 9.403], [-6.245, 7.283, 9.385], [2.075, 7.198, 9.392], [-2.04, 7.191, 9.346], [-4.112, 4.51, 11.293], [-4.236, 10.266, 11.206], [-6.218, 8.783, 11.339], [0.086, 4.324, 11.449], [-2.054, 8.787, 11.424], [-2.082, 2.799, 11.562], [-4.104, 5.852, 13.354], [-3.937, 11.668, 13.197], [-6.123, 7.344, 13.341], [0.082, 5.288, 13.751], [1.121, 7.636, 13.784], [-1.712, 7.549, 13.747], [2.098, 3.21, 15.106], [-2.214, 5.398, 15.081], [-4.384, 3.608, 14.97], [2.545, 5.75, 14.872], [-3.55, 9.336, 14.651], [-6.165, 5.498, 15.257], [-0.306, 3.854, 16.057], [-2.153, 7.948, 16.426], [-2.272, 2.247, 16.223], [-4.57, 8.773, 17.116], [0.412, 4.833, 18.227], [-0.314, 9.656, 17.523], [-2.525, 5.549, 17.667], [2.899, 5.585, 17.493], [1.044, 7.388, 18.492], [-5.282, 6.344, 17.786], [0.673, 1.343, 16.539], [-1.092, 6.664, 19.685], [-7.407, 6.668, 19.239], [2.755, 7.474, 20.252], [-3.679, 7.468, 19.631], [-1.582, 9.228, 19.621], [0.753, 3.241, 20.145], [-1.979, 4.194, 20.041], [-4.094, 10.088, 19.323], [-4.136, 4.163, 21.402], [3.138, 4.294, 21.611], [-0.761, 5.723, 22.056], [-2.433, 11.232, 21.477], [-4.198, 6.62, 22.031], [1.778, 6.389, 22.344], [-0.131, 8.163, 22.986], [1.881, 2.109, 22.217]]}}, {"contact_face": "(021)", "contact_strains_percent": [-0.1, -7.0], "area_angstrom2": 98.1, "formula": "Al24As54Ga68In27", "electron_barrier_eV": 0.67, "hole_barrier_eV": 0.69, "interface_energy_J_per_m2": 0.52, "k_mesh": [4, 2, 1], "largest_force_eV_per_angstrom": 0.062, "relaxation_settled": true, "thickest_mixed_layer_angstrom": 2.1, "contact_atoms": 68, "contact_atoms_over_3.6_angstrom_from_the_semiconductors": 46, "structure_from_the_learned_potential": {"lattice_angstrom": [[8.311, 0.0, 0.0], [0.0, 11.803, 0.0], [-2.938, -1.358, 41.082]], "species": ["Ga", "Ga", "Ga", "Ga", "Ga", "Ga", "Ga", "Ga", "Ga", "Ga", "Ga", "Ga", "Ga", "Ga", "Ga", "Ga", "Ga", "As", "Ga", "Ga", "In", "In", "In", "As", "As", "Ga", "As", "As", "As", "Al", "As", "Al", "As", "Al", "As", "Al", "As", "As", "As", "As", "In", "In", "In", "In", "Al", "Al", "Al", "Al", "As", "As", "As", "As", "As", "As", "As", "As", "In", "In", "In", "In", "Al", "As", "Al", "As", "Al", "As", "Al", "As", "As", "As", "As", "As", "In", "In", "In", "In", "Al", "As", "Al", "As", "Al", "As", "Al", "As", "As", "As", "As", "As", "In", "In", "In", "In", "Al", "As", "Al", "As", "Al", "As", "Al", "As", "As", "As", "As", "As", "In", "In", "In", "In", "Al", "Al", "Al", "Al", "As", "As", "As", "As", "As", "As", "As", "As", "In", "In", "In", "In", "Ga", "As", "Ga", "Ga", "Ga", "Ga", "Ga", "Ga", "Ga", "Ga", "Ga", "Ga", "Ga", "Ga", "Ga", "Ga", "Ga", "Ga", "Ga", "Ga", "Ga", "Ga", "Ga", "Ga", "Ga", "Ga", "Ga", "Ga", "Ga", "Ga", "Ga", "Ga", "Ga", "Ga", "Ga", "Ga", "Ga", "Ga", "Ga", "Ga", "Ga", "Ga", "Ga", "Ga", "Ga", "Ga", "Ga", "Ga", "Ga"], "cartesian_positions_angstrom": [[1.145, 7.482, -19.058], [6.415, 1.512, -18.48], [2.176, 1.736, -18.425], [5.445, 7.52, -18.552], [7.542, 3.495, -17.303], [8.266, 9.524, -17.404], [4.084, 9.385, -17.159], [1.792, 4.045, -16.872], [2.053, 11.019, -17.018], [6.159, 10.882, -16.857], [5.662, 5.296, -16.848], [0.924, 7.259, -16.628], [6.605, 7.724, -16.145], [2.066, 1.538, -15.836], [6.374, 1.431, -15.815], [8.001, 5.394, -15.602], [3.586, 5.399, -15.602], [2.954, 7.811, -15.49], [4.121, 11.824, -15.39], [8.375, 11.653, -15.414], [6.272, 8.766, -13.691], [6.109, 2.842, -13.568], [1.977, 2.828, -13.487], [8.198, 4.44, -13.383], [4.031, 4.446, -13.389], [2.268, 8.943, -13.396], [0.175, 10.258, -13.4], [4.224, 10.441, -13.333], [2.083, 7.321, -11.54], [8.295, 5.957, -11.441], [6.202, 7.252, -11.516], [4.124, 5.913, -11.416], [6.28, 1.298, -11.438], [0.032, 11.71, -11.388], [2.08, 1.276, -11.389], [4.2, 11.8, -11.307], [0.025, 4.595, -9.37], [4.166, 4.557, -9.354], [8.296, 10.417, -9.306], [4.157, 10.426, -9.284], [6.267, 2.972, -9.392], [6.222, 8.819, -9.384], [2.071, 8.837, -9.367], [2.08, 2.962, -9.36], [0.005, 5.903, -7.266], [4.162, 5.895, -7.267], [8.304, 11.807, -7.261], [4.159, 11.816, -7.251], [6.237, 1.37, -7.297], [2.085, 7.241, -7.281], [2.073, 1.354, -7.28], [6.236, 7.241, -7.284], [8.311, 10.455, -5.194], [8.311, 4.554, -5.194], [4.156, 10.455, -5.194], [4.156, 4.554, -5.194], [6.233, 8.852, -5.194], [6.233, 2.951, -5.194], [2.078, 8.852, -5.194], [2.078, 2.951, -5.194], [8.311, 0.0, -3.117], [6.233, 7.249, -3.117], [8.311, 5.901, -3.117], [6.233, 1.348, -3.117], [4.156, 0.0, -3.117], [2.078, 7.249, -3.117], [4.156, 5.901, -3.117], [2.078, 1.348, -3.117], [8.311, 10.455, -1.039], [8.311, 4.554, -1.039], [4.156, 10.455, -1.039], [4.156, 4.554, -1.039], [6.233, 8.852, -1.039], [6.233, 2.951, -1.039], [2.078, 8.852, -1.039], [2.078, 2.951, -1.039], [8.311, 0.0, 1.039], [6.233, 7.249, 1.039], [8.311, 5.901, 1.039], [6.233, 1.348, 1.039], [4.156, 0.0, 1.039], [2.078, 7.249, 1.039], [4.156, 5.901, 1.039], [2.078, 1.348, 1.039], [8.311, 10.455, 3.117], [8.311, 4.554, 3.117], [4.156, 10.455, 3.117], [4.156, 4.554, 3.117], [6.233, 8.852, 3.117], [6.233, 2.951, 3.117], [2.078, 8.852, 3.117], [2.078, 2.951, 3.117], [8.311, 0.0, 5.194], [6.233, 7.249, 5.194], [8.311, 5.901, 5.194], [6.233, 1.348, 5.194], [4.156, 0.0, 5.194], [2.078, 7.249, 5.194], [4.156, 5.901, 5.194], [2.078, 1.348, 5.194], [-0.01, 4.546, 7.256], [4.141, 10.437, 7.255], [0.007, 10.44, 7.255], [4.164, 4.543, 7.255], [6.23, 8.849, 7.273], [2.074, 2.951, 7.29], [6.231, 2.925, 7.309], [2.073, 8.823, 7.299], [-0.008, 5.908, 9.304], [8.328, 11.799, 9.306], [4.11, 11.788, 9.31], [4.169, 5.897, 9.307], [6.233, 7.274, 9.381], [2.069, 1.365, 9.397], [6.214, 1.275, 9.382], [2.084, 7.237, 9.41], [-0.055, 4.409, 11.269], [0.069, 10.479, 11.383], [4.073, 10.487, 11.402], [4.221, 4.429, 11.308], [6.225, 8.993, 11.397], [2.08, 2.904, 11.56], [6.24, 2.735, 11.579], [2.071, 8.717, 11.628], [7.968, 5.685, 13.313], [6.17, 7.334, 13.444], [4.112, 5.954, 13.211], [4.122, 11.733, 13.542], [0.06, 11.718, 13.518], [1.846, 6.921, 13.666], [2.088, 1.573, 13.934], [6.309, 1.465, 14.014], [6.573, 4.013, 14.846], [2.42, 4.078, 14.776], [0.23, 9.925, 15.259], [4.201, 9.954, 15.306], [6.363, 8.411, 15.663], [4.26, 2.245, 15.519], [0.159, 2.273, 15.664], [0.362, 5.234, 15.93], [3.588, 7.536, 15.613], [6.382, 11.278, 15.921], [4.531, 5.166, 15.986], [2.196, 11.508, 15.932], [1.008, 7.701, 15.999], [2.394, 4.691, 17.582], [6.639, 4.629, 17.571], [4.217, 10.699, 17.754], [0.158, 10.715, 17.729], [4.34, 1.557, 17.961], [0.201, 1.572, 18.105], [6.541, 7.393, 17.969], [2.373, 7.425, 18.169], [0.297, 5.886, 18.822], [4.504, 5.886, 18.639], [2.215, 11.848, 18.906], [6.369, 11.852, 18.757], [2.354, 2.754, 19.136], [6.449, 2.749, 19.21], [4.448, 8.662, 19.164], [0.173, 8.669, 19.186], [4.412, 2.123, 20.846], [0.247, 2.319, 20.958], [6.358, 8.345, 20.925], [2.22, 8.148, 20.876], [5.712, 11.55, 21.152], [1.442, 11.791, 21.282], [0.406, 5.244, 21.24], [4.388, 5.214, 20.998], [2.399, 3.567, 21.746], [6.435, 3.538, 21.853], [4.174, 9.547, 21.734], [0.167, 9.625, 21.704]]}, "structure_relaxed_in_r2scan": {"lattice_angstrom": [[8.311, 0.0, 0.0], [0.0, 11.803, 0.0], [-3.026, -1.238, 41.129]], "species": ["Ga", "Ga", "Ga", "Ga", "Ga", "Ga", "Ga", "Ga", "Ga", "Ga", "Ga", "Ga", "Ga", "Ga", "Ga", "Ga", "Ga", "As", "Ga", "Ga", "In", "In", "In", "As", "As", "Ga", "As", "As", "As", "Al", "As", "Al", "As", "Al", "As", "Al", "As", "As", "As", "As", "In", "In", "In", "In", "Al", "Al", "Al", "Al", "As", "As", "As", "As", "As", "As", "As", "As", "In", "In", "In", "In", "Al", "As", "Al", "As", "Al", "As", "Al", "As", "As", "As", "As", "As", "In", "In", "In", "In", "Al", "As", "Al", "As", "Al", "As", "Al", "As", "As", "As", "As", "As", "In", "In", "In", "In", "Al", "As", "Al", "As", "Al", "As", "Al", "As", "As", "As", "As", "As", "In", "In", "In", "In", "Al", "Al", "Al", "Al", "As", "As", "As", "As", "As", "As", "As", "As", "In", "In", "In", "In", "Ga", "As", "Ga", "Ga", "Ga", "Ga", "Ga", "Ga", "Ga", "Ga", "Ga", "Ga", "Ga", "Ga", "Ga", "Ga", "Ga", "Ga", "Ga", "Ga", "Ga", "Ga", "Ga", "Ga", "Ga", "Ga", "Ga", "Ga", "Ga", "Ga", "Ga", "Ga", "Ga", "Ga", "Ga", "Ga", "Ga", "Ga", "Ga", "Ga", "Ga", "Ga", "Ga", "Ga", "Ga", "Ga", "Ga", "Ga", "Ga"], "cartesian_positions_angstrom": [[1.232, 7.329, -19.068], [6.573, 1.413, -18.56], [2.272, 1.72, -18.458], [5.489, 7.484, -18.624], [7.544, 3.434, -17.266], [8.223, 9.548, -17.32], [4.068, 9.345, -17.135], [1.776, 4.058, -16.872], [2.024, 11.028, -16.95], [6.102, 10.917, -16.855], [5.688, 5.245, -16.834], [0.9, 7.286, -16.667], [6.566, 7.731, -16.165], [2.019, 1.587, -15.878], [6.339, 1.45, -15.835], [8.013, 5.394, -15.62], [3.572, 5.4, -15.633], [2.92, 7.813, -15.468], [4.074, 11.86, -15.412], [8.336, 11.712, -15.407], [6.257, 8.781, -13.704], [6.103, 2.87, -13.58], [1.979, 2.83, -13.495], [8.203, 4.456, -13.386], [4.025, 4.461, -13.394], [2.267, 8.971, -13.385], [0.165, 10.277, -13.403], [4.212, 10.477, -13.348], [2.08, 7.329, -11.542], [8.29, 5.968, -11.441], [6.194, 7.267, -11.523], [4.121, 5.915, -11.419], [6.273, 1.315, -11.452], [0.021, 11.718, -11.389], [2.072, 1.285, -11.393], [4.194, 11.81, -11.312], [0.022, 4.599, -9.369], [4.163, 4.556, -9.352], [8.295, 10.418, -9.305], [4.151, 10.429, -9.287], [6.267, 2.975, -9.404], [6.219, 8.826, -9.392], [2.069, 8.837, -9.374], [2.076, 2.966, -9.37], [0.005, 5.908, -7.268], [4.163, 5.897, -7.27], [8.304, 11.81, -7.263], [4.159, 11.818, -7.254], [6.236, 1.377, -7.3], [2.086, 7.249, -7.283], [2.073, 1.361, -7.284], [6.235, 7.25, -7.286], [8.311, 10.455, -5.194], [8.311, 4.554, -5.194], [4.156, 10.455, -5.194], [4.156, 4.554, -5.194], [6.233, 8.852, -5.194], [6.233, 2.951, -5.194], [2.078, 8.852, -5.194], [2.078, 2.951, -5.194], [8.311, 0.0, -3.117], [6.233, 7.249, -3.117], [8.311, 5.901, -3.117], [6.233, 1.348, -3.117], [4.156, 0.0, -3.117], [2.078, 7.249, -3.117], [4.156, 5.901, -3.117], [2.078, 1.348, -3.117], [8.311, 10.455, -1.039], [8.311, 4.554, -1.039], [4.156, 10.455, -1.039], [4.156, 4.554, -1.039], [6.233, 8.852, -1.039], [6.233, 2.951, -1.039], [2.078, 8.852, -1.039], [2.078, 2.951, -1.039], [8.311, 0.0, 1.039], [6.233, 7.249, 1.039], [8.311, 5.901, 1.039], [6.233, 1.348, 1.039], [4.156, 0.0, 1.039], [2.078, 7.249, 1.039], [4.156, 5.901, 1.039], [2.078, 1.348, 1.039], [8.311, 10.455, 3.117], [8.311, 4.554, 3.117], [4.156, 10.455, 3.117], [4.156, 4.554, 3.117], [6.233, 8.852, 3.117], [6.233, 2.951, 3.117], [2.078, 8.852, 3.117], [2.078, 2.951, 3.117], [8.311, 0.0, 5.194], [6.233, 7.249, 5.194], [8.311, 5.901, 5.194], [6.233, 1.348, 5.194], [4.156, 0.0, 5.194], [2.078, 7.249, 5.194], [4.156, 5.901, 5.194], [2.078, 1.348, 5.194], [-0.009, 4.539, 7.25], [4.15, 10.424, 7.243], [0.015, 10.428, 7.245], [4.168, 4.546, 7.262], [6.238, 8.838, 7.282], [2.082, 2.958, 7.288], [6.231, 2.928, 7.312], [2.084, 8.816, 7.3], [0.003, 5.882, 9.318], [8.337, 11.804, 9.286], [4.122, 11.786, 9.292], [4.184, 5.879, 9.343], [6.245, 7.265, 9.386], [2.083, 1.372, 9.382], [6.224, 1.283, 9.379], [2.092, 7.223, 9.395], [-0.022, 4.39, 11.288], [0.064, 10.492, 11.356], [4.064, 10.482, 11.378], [4.265, 4.429, 11.367], [6.227, 9.007, 11.382], [2.126, 2.891, 11.562], [6.278, 2.702, 11.609], [2.054, 8.727, 11.587], [8.084, 5.709, 13.341], [6.274, 7.366, 13.426], [4.268, 5.927, 13.324], [4.166, 11.748, 13.517], [0.109, 11.777, 13.484], [1.972, 6.961, 13.598], [2.114, 1.586, 13.966], [6.306, 1.479, 14.124], [6.51, 4.043, 14.78], [2.264, 4.089, 14.79], [0.3, 9.934, 15.202], [4.186, 9.906, 15.243], [6.43, 8.42, 15.658], [4.203, 2.332, 15.567], [0.119, 2.324, 15.683], [0.199, 5.208, 16.045], [3.555, 7.526, 15.684], [6.389, 11.19, 15.858], [4.456, 5.138, 15.978], [2.224, 11.504, 15.9], [0.932, 7.623, 15.915], [2.304, 4.731, 17.613], [6.504, 4.623, 17.583], [4.209, 10.748, 17.727], [0.135, 10.775, 17.711], [4.306, 1.59, 17.99], [0.188, 1.614, 18.104], [6.496, 7.444, 18.012], [2.311, 7.503, 18.155], [0.217, 5.828, 18.868], [4.41, 5.87, 18.64], [2.201, 11.81, 18.939], [6.352, 11.847, 18.763], [2.342, 2.766, 19.164], [6.455, 2.758, 19.25], [4.42, 8.693, 19.144], [0.171, 8.72, 19.21], [4.41, 2.105, 20.852], [0.292, 2.278, 20.914], [6.374, 8.307, 20.928], [2.253, 8.184, 20.846], [5.768, 11.5, 21.171], [1.443, 11.712, 21.332], [0.385, 5.179, 21.27], [4.391, 5.228, 21.031], [2.456, 3.623, 21.795], [6.476, 3.524, 21.846], [4.222, 9.519, 21.768], [0.171, 9.552, 21.835]]}}, {"contact_face": "(201)", "contact_strains_percent": [1.0, -5.0], "area_angstrom2": 73.6, "formula": "Al18As39Ga46In20", "electron_barrier_eV": 0.72, "hole_barrier_eV": 0.64, "interface_energy_J_per_m2": 0.55, "k_mesh": [4, 4, 1], "largest_force_eV_per_angstrom": 0.066, "relaxation_settled": true, "thickest_mixed_layer_angstrom": 0.0, "contact_atoms": 46, "contact_atoms_over_3.6_angstrom_from_the_semiconductors": 33, "structure_from_the_learned_potential": {"lattice_angstrom": [[4.156, 5.901, 0.0], [-8.311, 5.901, 0.0], [3.239, -1.345, 39.236]], "species": ["Ga", "Ga", "Ga", "Ga", "Ga", "Ga", "Ga", "Ga", "Ga", "Ga", "Ga", "Ga", "Ga", "In", "In", "As", "As", "As", "In", "As", "Al", "Al", "Al", "As", "As", "As", "As", "As", "In", "In", "In", "Al", "Al", "Al", "As", "As", "As", "As", "As", "As", "In", "In", "In", "Al", "As", "Al", "As", "Al", "As", "As", "As", "As", "In", "In", "In", "Al", "As", "Al", "As", "Al", "As", "As", "As", "As", "In", "In", "In", "Al", "As", "Al", "As", "Al", "As", "As", "As", "As", "In", "In", "In", "Al", "Al", "Al", "As", "As", "As", "As", "As", "Ga", "As", "In", "In", "Ga", "Ga", "Ga", "Ga", "Ga", "Ga", "Ga", "Ga", "Ga", "Ga", "Ga", "Ga", "Ga", "Ga", "Ga", "Ga", "Ga", "Ga", "Ga", "Ga", "Ga", "Ga", "Ga", "Ga", "Ga", "Ga", "Ga", "Ga", "Ga", "Ga", "Ga", "Ga"], "cartesian_positions_angstrom": [[-5.675, 5.456, -17.394], [1.061, 5.55, -17.564], [-4.066, 3.493, -17.478], [2.033, 3.125, -17.638], [-1.23, 3.75, -17.464], [-3.53, 9.566, -17.055], [-0.972, 1.322, -16.634], [-5.41, 7.503, -15.792], [0.727, 7.574, -15.865], [-2.208, 7.658, -15.766], [-3.678, 5.548, -15.55], [-7.634, 5.808, -15.509], [-0.851, 5.449, -15.623], [-6.142, 8.87, -13.665], [-2.173, 2.652, -13.625], [-0.097, 4.347, -13.538], [-4.059, 4.521, -13.364], [-4.087, 10.561, -13.41], [-2.047, 8.924, -13.478], [-6.197, 7.341, -11.477], [-4.138, 5.967, -11.384], [-0.039, 5.785, -11.459], [-4.101, 11.87, -11.356], [2.039, 7.136, -11.431], [-2.034, 7.25, -11.446], [-4.146, 4.578, -9.34], [-4.114, 10.471, -9.324], [-0.029, 4.51, -9.349], [-2.116, 2.915, -9.387], [-6.209, 8.888, -9.358], [-2.047, 8.856, -9.351], [-0.006, 5.886, -7.278], [-4.151, 5.909, -7.259], [-4.146, 11.817, -7.257], [-6.222, 7.264, -7.286], [2.069, 7.239, -7.282], [-2.07, 7.249, -7.275], [-4.156, 4.554, -5.194], [-4.156, 10.455, -5.194], [0.0, 4.554, -5.194], [-2.078, 8.852, -5.194], [2.078, 2.951, -5.194], [-2.078, 2.951, -5.194], [-4.156, 5.901, -3.117], [-2.078, 7.249, -3.117], [4.156, 5.901, -3.117], [-6.233, 7.249, -3.117], [0.0, 5.901, -3.117], [2.078, 7.249, -3.117], [-4.156, 4.554, -1.039], [-4.156, 10.455, -1.039], [0.0, 4.554, -1.039], [-2.078, 8.852, -1.039], [2.078, 2.951, -1.039], [-2.078, 2.951, -1.039], [-4.156, 5.901, 1.039], [-2.078, 7.249, 1.039], [4.156, 5.901, 1.039], [-6.233, 7.249, 1.039], [0.0, 5.901, 1.039], [2.078, 7.249, 1.039], [-4.156, 4.554, 3.117], [-4.156, 10.455, 3.117], [0.0, 4.554, 3.117], [-2.078, 8.852, 3.117], [-6.233, 8.852, 3.117], [-2.078, 2.951, 3.117], [-4.156, 5.901, 5.194], [-2.078, 7.249, 5.194], [4.156, 5.901, 5.194], [-6.233, 7.249, 5.194], [0.0, 5.901, 5.194], [2.078, 7.249, 5.194], [-4.167, 4.535, 7.261], [0.011, 4.549, 7.282], [-4.164, 10.445, 7.228], [-2.081, 2.947, 7.298], [-2.09, 8.836, 7.293], [-6.229, 8.835, 7.284], [0.005, 5.909, 9.353], [-4.16, 5.841, 9.351], [-4.174, 11.838, 9.244], [-6.228, 7.213, 9.364], [2.073, 7.306, 9.449], [-2.094, 7.198, 9.368], [-0.135, 4.459, 11.375], [-4.053, 4.309, 11.34], [-2.052, 2.862, 11.454], [-4.151, 10.35, 11.153], [-6.302, 8.815, 11.46], [-2.078, 8.726, 11.503], [-1.743, 1.647, 13.591], [-4.083, 5.46, 13.487], [-4.192, 11.657, 13.178], [-0.009, 5.41, 13.681], [-5.655, 7.597, 13.696], [-2.822, 7.632, 13.781], [-6.425, 5.263, 14.69], [-0.505, 3.179, 15.297], [2.14, 4.778, 14.758], [-4.33, 3.909, 15.616], [0.693, 7.408, 15.501], [-4.141, 9.236, 15.266], [-3.629, 11.402, 16.942], [-2.03, 5.442, 15.269], [-2.126, 7.735, 16.394], [1.649, 1.739, 16.066], [-3.771, 5.596, 17.616], [2.132, 5.748, 17.122], [-1.675, 9.769, 17.879], [0.823, 3.722, 17.617], [-4.685, 7.981, 17.671], [1.202, 7.778, 18.231], [-1.718, 3.957, 17.766], [-4.102, 9.928, 19.091], [-0.894, 7.692, 19.572], [1.274, 1.813, 19.302], [-2.283, 5.605, 19.793], [3.281, 6.398, 19.499], [-1.61, 10.003, 20.515], [0.185, 4.121, 20.2], [1.107, 6.416, 20.851], [-4.869, 6.504, 20.112]]}, "structure_relaxed_in_r2scan": {"lattice_angstrom": [[4.156, 5.901, 0.0], [-8.311, 5.901, 0.0], [3.272, -1.392, 39.213]], "species": ["Ga", "Ga", "Ga", "Ga", "Ga", "Ga", "Ga", "Ga", "Ga", "Ga", "Ga", "Ga", "Ga", "In", "In", "As", "As", "As", "In", "As", "Al", "Al", "Al", "As", "As", "As", "As", "As", "In", "In", "In", "Al", "Al", "Al", "As", "As", "As", "As", "As", "As", "In", "In", "In", "Al", "As", "Al", "As", "Al", "As", "As", "As", "As", "In", "In", "In", "Al", "As", "Al", "As", "Al", "As", "As", "As", "As", "In", "In", "In", "Al", "As", "Al", "As", "Al", "As", "As", "As", "As", "In", "In", "In", "Al", "Al", "Al", "As", "As", "As", "As", "As", "Ga", "As", "In", "In", "Ga", "Ga", "Ga", "Ga", "Ga", "Ga", "Ga", "Ga", "Ga", "Ga", "Ga", "Ga", "Ga", "Ga", "Ga", "Ga", "Ga", "Ga", "Ga", "Ga", "Ga", "Ga", "Ga", "Ga", "Ga", "Ga", "Ga", "Ga", "Ga", "Ga", "Ga", "Ga"], "cartesian_positions_angstrom": [[-5.637, 5.444, -17.422], [1.066, 5.524, -17.541], [-4.051, 3.457, -17.428], [2.074, 3.111, -17.69], [-1.225, 3.771, -17.47], [-3.477, 9.594, -17.064], [-1.007, 1.352, -16.66], [-5.434, 7.495, -15.809], [0.701, 7.531, -15.82], [-2.112, 7.694, -15.803], [-3.659, 5.617, -15.526], [-7.635, 5.862, -15.503], [-0.827, 5.452, -15.597], [-6.148, 8.849, -13.65], [-2.209, 2.635, -13.605], [-0.122, 4.31, -13.522], [-4.078, 4.523, -13.374], [-4.11, 10.574, -13.425], [-2.077, 8.931, -13.5], [-6.192, 7.33, -11.462], [-4.124, 5.961, -11.39], [-0.049, 5.777, -11.461], [-4.1, 11.859, -11.355], [2.033, 7.12, -11.412], [-2.034, 7.26, -11.46], [-4.146, 4.575, -9.342], [-4.114, 10.463, -9.322], [-0.034, 4.505, -9.348], [-2.12, 2.91, -9.386], [-6.211, 8.886, -9.357], [-2.045, 8.847, -9.363], [-0.009, 5.886, -7.28], [-4.152, 5.909, -7.263], [-4.146, 11.814, -7.26], [-6.224, 7.267, -7.283], [2.069, 7.241, -7.28], [-2.072, 7.253, -7.276], [-4.156, 4.554, -5.194], [-4.156, 10.455, -5.194], [0.0, 4.554, -5.194], [-2.078, 8.852, -5.194], [2.078, 2.951, -5.194], [-2.078, 2.951, -5.194], [-4.156, 5.901, -3.117], [-2.078, 7.249, -3.117], [4.156, 5.901, -3.117], [-6.233, 7.249, -3.117], [0.0, 5.901, -3.117], [2.078, 7.249, -3.117], [-4.156, 4.554, -1.039], [-4.156, 10.455, -1.039], [0.0, 4.554, -1.039], [-2.078, 8.852, -1.039], [2.078, 2.951, -1.039], [-2.078, 2.951, -1.039], [-4.156, 5.901, 1.039], [-2.078, 7.249, 1.039], [4.156, 5.901, 1.039], [-6.233, 7.249, 1.039], [0.0, 5.901, 1.039], [2.078, 7.249, 1.039], [-4.156, 4.554, 3.117], [-4.156, 10.455, 3.117], [0.0, 4.554, 3.117], [-2.078, 8.852, 3.117], [-6.233, 8.852, 3.117], [-2.078, 2.951, 3.117], [-4.156, 5.901, 5.194], [-2.078, 7.249, 5.194], [4.156, 5.901, 5.194], [-6.233, 7.249, 5.194], [0.0, 5.901, 5.194], [2.078, 7.249, 5.194], [-4.163, 4.532, 7.266], [0.012, 4.54, 7.275], [-4.167, 10.439, 7.225], [-2.081, 2.936, 7.305], [-2.089, 8.834, 7.297], [-6.229, 8.825, 7.292], [0.004, 5.902, 9.343], [-4.152, 5.84, 9.36], [-4.177, 11.819, 9.252], [-6.23, 7.204, 9.365], [2.072, 7.298, 9.448], [-2.088, 7.202, 9.364], [-0.151, 4.46, 11.355], [-4.061, 4.324, 11.359], [-2.063, 2.844, 11.472], [-4.153, 10.315, 11.157], [-6.32, 8.804, 11.459], [-2.068, 8.704, 11.516], [-1.741, 1.609, 13.62], [-4.092, 5.524, 13.497], [-4.134, 11.683, 13.14], [0.007, 5.404, 13.651], [-5.734, 7.638, 13.746], [-2.818, 7.68, 13.818], [-6.406, 5.292, 14.715], [-0.519, 3.144, 15.314], [2.202, 4.707, 14.644], [-4.395, 3.915, 15.637], [0.628, 7.412, 15.53], [-4.042, 9.343, 15.327], [-3.68, 11.454, 16.984], [-2.014, 5.462, 15.228], [-2.13, 7.722, 16.451], [1.606, 1.749, 16.139], [-3.788, 5.622, 17.576], [2.1, 5.748, 17.023], [-1.769, 9.8, 17.949], [0.827, 3.776, 17.658], [-4.626, 8.023, 17.632], [1.228, 7.796, 18.179], [-1.702, 4.013, 17.715], [-4.24, 9.929, 19.145], [-0.855, 7.71, 19.554], [1.299, 1.745, 19.181], [-2.232, 5.598, 19.779], [3.265, 6.463, 19.433], [-1.591, 9.994, 20.545], [0.277, 4.06, 20.23], [1.131, 6.374, 20.806], [-4.872, 6.48, 20.071]]}}, {"contact_face": "(131)", "contact_strains_percent": [1.3, -6.3], "area_angstrom2": 73.6, "formula": "Al18As41Ga56In19", "electron_barrier_eV": 0.68, "hole_barrier_eV": 0.68, "interface_energy_J_per_m2": 0.52, "k_mesh": [4, 4, 1], "largest_force_eV_per_angstrom": 0.082, "relaxation_settled": true, "thickest_mixed_layer_angstrom": 2.1, "contact_atoms": 56, "contact_atoms_over_3.6_angstrom_from_the_semiconductors": 42, "structure_from_the_learned_potential": {"lattice_angstrom": [[-4.156, 5.901, 0.0], [-8.311, -5.901, 0.0], [-1.023, -3.983, 42.224]], "species": ["Ga", "Ga", "Ga", "Ga", "Ga", "Ga", "Ga", "Ga", "Ga", "Ga", "Ga", "Ga", "Ga", "As", "Ga", "Ga", "In", "As", "As", "Ga", "In", "As", "As", "Al", "Al", "As", "As", "Al", "As", "As", "As", "In", "In", "In", "Al", "Al", "Al", "As", "As", "As", "As", "As", "As", "In", "In", "In", "Al", "As", "Al", "As", "Al", "As", "As", "As", "As", "In", "In", "In", "Al", "As", "Al", "As", "Al", "As", "As", "As", "As", "In", "In", "In", "Al", "As", "Al", "As", "Al", "As", "As", "As", "As", "In", "In", "In", "Al", "Al", "Al", "As", "As", "As", "As", "As", "Ga", "As", "In", "In", "Ga", "Ga", "As", "Ga", "Ga", "Ga", "Ga", "Ga", "Ga", "Ga", "Ga", "Ga", "Ga", "Ga", "Ga", "Ga", "Ga", "Ga", "Ga", "Ga", "Ga", "Ga", "Ga", "Ga", "Ga", "Ga", "Ga", "Ga", "Ga", "Ga", "Ga", "Ga", "Ga", "Ga", "Ga", "Ga", "Ga", "Ga", "Ga", "Ga"], "cartesian_positions_angstrom": [[-5.757, 4.635, -20.248], [-9.031, -1.654, -19.589], [-7.385, -1.367, -17.48], [-4.661, 4.44, -17.653], [-6.694, 2.563, -17.532], [-2.999, -0.66, -17.51], [-2.405, 2.993, -17.821], [-8.078, -3.899, -17.284], [-4.983, -2.436, -17.164], [-10.21, -0.318, -17.387], [-2.121, 1.332, -15.928], [-10.15, 1.593, -15.595], [-12.443, -0.047, -15.539], [-6.216, 1.378, -15.453], [-8.194, -0.104, -15.417], [-4.347, -0.171, -15.422], [-2.092, 2.793, -13.69], [-4.08, 4.548, -13.458], [-8.239, -1.55, -13.432], [-6.24, -3.0, -13.47], [-6.213, 3.009, -13.406], [-4.271, -1.476, -13.358], [-10.364, 1.385, -11.523], [-8.306, -0.036, -11.439], [-4.134, 5.934, -11.414], [-2.091, 1.326, -11.488], [-6.234, 1.335, -11.391], [-4.168, -0.012, -11.359], [-4.144, 4.561, -9.358], [-8.315, -1.354, -9.354], [-4.154, -1.354, -9.305], [-2.08, 2.94, -9.394], [-6.229, -2.954, -9.383], [-6.229, 2.958, -9.322], [-4.153, 5.902, -7.271], [-8.315, -0.005, -7.272], [-4.153, 0.008, -7.251], [-10.388, 1.35, -7.292], [-2.076, 1.354, -7.292], [-6.234, 1.342, -7.261], [-8.311, -1.348, -5.194], [-4.156, -1.348, -5.194], [-4.156, 4.554, -5.194], [-10.389, -2.951, -5.194], [-6.233, -2.951, -5.194], [-6.233, 2.951, -5.194], [-8.311, 0.0, -3.117], [-2.078, 1.348, -3.117], [-4.156, 0.0, -3.117], [-10.389, 1.348, -3.117], [0.0, 0.0, -3.117], [-6.233, 1.348, -3.117], [-8.311, -1.348, -1.039], [-4.156, -1.348, -1.039], [-4.156, 4.554, -1.039], [-10.389, -2.951, -1.039], [-6.233, -2.951, -1.039], [-6.233, 2.951, -1.039], [-8.311, 0.0, 1.039], [-2.078, 1.348, 1.039], [-4.156, 0.0, 1.039], [-10.389, 1.348, 1.039], [0.0, 0.0, 1.039], [-6.233, 1.348, 1.039], [-8.311, -1.348, 3.117], [-4.156, -1.348, 3.117], [-4.156, 4.554, 3.117], [-10.389, -2.951, 3.117], [-6.233, -2.951, 3.117], [-6.233, 2.951, 3.117], [-8.311, 0.0, 5.194], [-2.078, 1.348, 5.194], [-4.156, 0.0, 5.194], [-10.389, 1.348, 5.194], [0.0, 0.0, 5.194], [-6.233, 1.348, 5.194], [-4.158, -1.382, 7.225], [-8.316, -1.357, 7.264], [-4.151, 4.563, 7.28], [-6.222, 2.944, 7.285], [-2.085, 2.945, 7.283], [-6.243, -2.979, 7.304], [-4.171, -0.016, 9.252], [-8.289, -0.026, 9.336], [-4.171, 5.907, 9.352], [-6.228, 1.331, 9.37], [-2.102, 1.323, 9.362], [-10.382, 1.353, 9.449], [-4.2, -1.515, 11.208], [-8.219, -1.526, 11.314], [-6.192, -2.965, 11.336], [-4.17, 4.486, 11.374], [-6.237, 2.823, 11.551], [-2.081, 2.839, 11.518], [-8.309, -0.188, 13.366], [-4.411, -0.45, 13.37], [-9.916, 1.713, 13.475], [-6.173, 1.295, 13.708], [-4.367, 5.397, 13.647], [-1.735, 1.632, 13.851], [-2.429, -0.897, 15.002], [-8.975, -2.117, 15.117], [-6.779, -0.729, 15.458], [-4.838, -2.43, 14.99], [-7.613, -4.432, 15.11], [-3.186, 3.747, 15.032], [-3.984, 1.328, 15.323], [-6.711, 2.34, 15.912], [-1.28, 0.398, 18.272], [-7.566, 0.202, 17.767], [-10.554, -1.386, 17.327], [-4.505, -2.74, 17.586], [-3.701, -0.29, 17.412], [-10.35, 1.141, 17.44], [-4.954, 4.108, 16.994], [-6.801, -2.26, 18.884], [-8.594, -3.323, 17.419], [-5.342, 1.68, 18.068], [-4.811, 2.898, 20.271], [-6.905, -4.532, 20.359], [-0.408, -0.497, 20.493], [-5.269, -0.995, 20.473], [-7.422, 2.4, 19.744], [-10.658, -2.936, 19.33], [-3.233, 0.53, 20.051], [-8.702, 0.111, 20.231], [-3.111, -1.921, 21.854], [-8.721, -2.398, 20.864], [-2.625, 2.723, 22.294], [-5.36, -4.423, 22.596], [-5.634, -1.755, 22.966], [-2.964, 5.325, 22.593], [-5.235, 2.517, 22.864], [-7.911, -3.359, 23.038]]}, "structure_relaxed_in_r2scan": {"lattice_angstrom": [[-4.156, 5.901, 0.0], [-8.311, -5.901, 0.0], [-0.988, -4.054, 42.245]], "species": ["Ga", "Ga", "Ga", "Ga", "Ga", "Ga", "Ga", "Ga", "Ga", "Ga", "Ga", "Ga", "Ga", "As", "Ga", "Ga", "In", "As", "As", "Ga", "In", "As", "As", "Al", "Al", "As", "As", "Al", "As", "As", "As", "In", "In", "In", "Al", "Al", "Al", "As", "As", "As", "As", "As", "As", "In", "In", "In", "Al", "As", "Al", "As", "Al", "As", "As", "As", "As", "In", "In", "In", "Al", "As", "Al", "As", "Al", "As", "As", "As", "As", "In", "In", "In", "Al", "As", "Al", "As", "Al", "As", "As", "As", "As", "In", "In", "In", "Al", "Al", "Al", "As", "As", "As", "As", "As", "Ga", "As", "In", "In", "Ga", "Ga", "As", "Ga", "Ga", "Ga", "Ga", "Ga", "Ga", "Ga", "Ga", "Ga", "Ga", "Ga", "Ga", "Ga", "Ga", "Ga", "Ga", "Ga", "Ga", "Ga", "Ga", "Ga", "Ga", "Ga", "Ga", "Ga", "Ga", "Ga", "Ga", "Ga", "Ga", "Ga", "Ga", "Ga", "Ga", "Ga", "Ga", "Ga"], "cartesian_positions_angstrom": [[-5.362, 4.515, -20.434], [-9.046, -1.524, -19.568], [-7.383, -1.392, -17.482], [-4.643, 4.381, -17.687], [-6.714, 2.53, -17.56], [-2.893, -0.572, -17.515], [-2.375, 2.976, -17.809], [-8.093, -3.866, -17.228], [-4.917, -2.393, -17.19], [-10.405, -0.301, -17.376], [-2.178, 1.362, -15.877], [-10.141, 1.623, -15.641], [-12.542, -0.043, -15.511], [-6.206, 1.372, -15.473], [-8.192, -0.115, -15.453], [-4.405, -0.275, -15.478], [-2.092, 2.832, -13.667], [-4.112, 4.549, -13.442], [-8.239, -1.533, -13.431], [-6.253, -3.024, -13.485], [-6.238, 2.998, -13.424], [-4.294, -1.484, -13.35], [-10.37, 1.38, -11.516], [-8.316, -0.043, -11.436], [-4.145, 5.941, -11.404], [-2.098, 1.337, -11.476], [-6.245, 1.334, -11.401], [-4.172, -0.009, -11.367], [-4.154, 4.558, -9.35], [-8.319, -1.36, -9.345], [-4.16, -1.358, -9.309], [-2.086, 2.939, -9.388], [-6.232, -2.963, -9.389], [-6.235, 2.95, -9.337], [-4.155, 5.903, -7.271], [-8.315, -0.004, -7.272], [-4.153, 0.007, -7.256], [-10.39, 1.354, -7.288], [-2.078, 1.358, -7.285], [-6.235, 1.347, -7.264], [-8.311, -1.348, -5.194], [-4.156, -1.348, -5.194], [-4.156, 4.554, -5.194], [-10.389, -2.951, -5.194], [-6.233, -2.951, -5.194], [-6.233, 2.951, -5.194], [-8.311, 0.0, -3.117], [-2.078, 1.348, -3.117], [-4.156, 0.0, -3.117], [-10.389, 1.348, -3.117], [0.0, 0.0, -3.117], [-6.233, 1.348, -3.117], [-8.311, -1.348, -1.039], [-4.156, -1.348, -1.039], [-4.156, 4.554, -1.039], [-10.389, -2.951, -1.039], [-6.233, -2.951, -1.039], [-6.233, 2.951, -1.039], [-8.311, 0.0, 1.039], [-2.078, 1.348, 1.039], [-4.156, 0.0, 1.039], [-10.389, 1.348, 1.039], [0.0, 0.0, 1.039], [-6.233, 1.348, 1.039], [-8.311, -1.348, 3.117], [-4.156, -1.348, 3.117], [-4.156, 4.554, 3.117], [-10.389, -2.951, 3.117], [-6.233, -2.951, 3.117], [-6.233, 2.951, 3.117], [-8.311, 0.0, 5.194], [-2.078, 1.348, 5.194], [-4.156, 0.0, 5.194], [-10.389, 1.348, 5.194], [0.0, 0.0, 5.194], [-6.233, 1.348, 5.194], [-4.175, -1.383, 7.226], [-8.322, -1.36, 7.255], [-4.157, 4.561, 7.276], [-6.231, 2.95, 7.28], [-2.089, 2.944, 7.282], [-6.252, -2.987, 7.306], [-4.187, -0.004, 9.253], [-8.31, -0.019, 9.324], [-4.193, 5.903, 9.354], [-6.249, 1.34, 9.352], [-2.116, 1.329, 9.351], [-10.405, 1.357, 9.446], [-4.23, -1.502, 11.202], [-8.251, -1.513, 11.29], [-6.226, -2.948, 11.32], [-4.189, 4.481, 11.375], [-6.261, 2.823, 11.538], [-2.09, 2.821, 11.522], [-8.345, -0.206, 13.373], [-4.375, -0.407, 13.369], [-9.927, 1.756, 13.445], [-6.193, 1.302, 13.708], [-4.385, 5.392, 13.658], [-1.705, 1.66, 13.871], [-2.494, -0.879, 15.055], [-8.964, -2.086, 15.212], [-6.777, -0.679, 15.464], [-4.846, -2.413, 14.956], [-7.583, -4.37, 15.126], [-3.167, 3.79, 15.06], [-4.0, 1.413, 15.35], [-6.75, 2.413, 15.866], [-1.302, 0.427, 18.376], [-7.631, 0.27, 17.774], [-10.614, -1.349, 17.365], [-4.582, -2.644, 17.543], [-3.701, -0.217, 17.41], [-10.335, 1.174, 17.38], [-4.968, 4.184, 17.037], [-6.853, -2.087, 18.876], [-8.636, -3.318, 17.509], [-5.324, 1.742, 17.957], [-4.876, 2.729, 20.329], [-6.888, -4.589, 20.203], [-0.432, -0.644, 20.521], [-5.007, -1.389, 20.471], [-7.464, 2.398, 19.66], [-10.709, -2.882, 19.382], [-3.254, 0.502, 20.121], [-8.594, 0.211, 20.55], [-2.825, -1.963, 21.895], [-8.698, -2.312, 20.81], [-2.522, 2.718, 22.244], [-5.39, -4.469, 22.705], [-5.542, -1.858, 23.011], [-2.946, 5.275, 22.579], [-5.09, 2.414, 22.962], [-7.883, -3.425, 22.922]]}}], "notes_on_the_results": {"notes": ["in cells 1 and 4 the two interfaces together are rich in the semiconductor's anions, as the search could choose among a face's endings and add atoms; a real contact with fewer to draw on could have another barrier", "in 3 of its 4 cells the two crystals have mixed, so the interface isn't abrupt: the barrier there is that of the mixed layer found, and not of the contact's own crystal and face, and the interface energy includes the heat of that reaction, as far as this thin cell and short search let it go", "the search could add or remove atoms at the chemical potentials given, as if from a reservoir, and the interface energy includes what that gained; had the two crystals been their only source, with pure elements left over or the alloy's proportions shifted, the same cells would give 0.64 J/m², or less if those elements reacted in turn", "in cells 3 and 4 the thin contact has sheared, changed its structure or lost its order, as most atoms in its middle have left its crystal's sites, and the interface energy includes what that gained"]}, "run_times": ["structure search with the learned potential PET-MAD, 8 runs (123 to 182 atoms): 547 to 1,112 s each on 16 vCPUs (AMD EPYC, Intel Xeon).", "r²SCAN relaxation in our DFT code, 4 runs (123 to 173 atoms): 190 to 392 s each on 16 vCPUs (AMD EPYC).", "r²SCAN single point in our DFT code (125 atoms): 793 s on 16 vCPUs (AMD EPYC).", "r²SCAN single point in our DFT code, 2 runs (134 to 173 atoms): 115 to 123 s each on 60 vCPUs (AMD EPYC).", "r²SCAN single point in our DFT code (123 atoms): 215 s on 16 vCPUs (AMD EPYC)."]}